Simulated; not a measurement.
{"formula": "CoNb2O6", "space_group": "Pbcn", "property": "the electronic and static permittivities, Born charges and optical vibrations at Γ", "method": {"name": "the dielectric response, starting from the crystal as relaxed in revPBE", "program": "our DFT code", "run_in": "revPBE", "as_run": ["Our DFT code calculated the response to a field and the vibrations at Γ by perturbation theory in revPBE, for the relaxed crystal, in its magnetic order."], "by_quantity": ["birefringence: revPBE, of the electrons alone, at long wavelengths; in size", "refractive index: revPBE, of the electrons alone, at long wavelengths"], "in_general": "Perturbation theory gives the electronic permittivity and, except in most magnets, the Born charges. Where it can't take the ground state's functional, another stands in. Harmonic vibrations give the ions' part. Against measurements, r²SCAN's electronic permittivity was typically 5% off (HSE06's 2%), at worst 31% high or 66% low, and the top frequency 3%. Across 120 crystals, r²SCAN's static permittivity was typically 4% off below 20, and 21% above. Our DFT code gives the electrons' response and force constants. A repeat uses VASP. Our own scripts take slopes where runs give only forces or Berry phases, impose symmetry and sum rules, find the modes, and apply Gonze and Lee's formulas.", "caveats": ["In our tests r²SCAN's ε∞ was 7% above measurement in GaAs, but 29% in Cu₂O, whose band edge has d states."]}, "notes": ["Our DFT code calculated the response to a field and the vibrations at Γ by perturbation theory in revPBE, for the relaxed crystal, in its magnetic order."], "caution": "Some of these results are doubtful; see the notes after them.", "values": {"electronic_permittivity": 7.03, "static_permittivity": 33.8, "refractive_index": 2.652, "birefringence": 0.231, "lowest_optical_vibration_at_Γ_in_cm⁻¹": 60, "highest_vibration_at_Γ_without_the_longitudinal_shift_in_cm⁻¹": 794, "highest_vibration_at_Γ_with_the_longitudinal_shift_in_cm⁻¹": 794}, "structure": {"cell": {"a": 14.319, "b": 5.837, "c": 5.09}, "sites": [["Co", "4c", 0, 0.1511, 0.25], ["Nb", "8d", 0.16, 0.3202, 0.7493], ["O", "8d", 0.0784, 0.1223, 0.9093], ["O", "8d", 0.0966, 0.3925, 0.4265], ["O", "8d", 0.245, 0.3728, 0.0805]], "relaxed_in": "revPBE", "starting_structure": "a measured one from the Crystallography Open Database"}, "notes_on_the_results": {"notes": ["Electronic permittivity ε∞, with the ions held: 6.94 along a, 6.47 along b and 7.69 along c, with a mean of 7.03. Well below the gap and above the vibrations, the mean gives a refractive index of 2.652, and the birefringence is 0.231. In revPBE, whose gaps are usually too narrow, the least direct gap is only 0.52 eV, so the index and the figures that follow from it may be too large. In our tests r²SCAN's ε∞ was 7% above measurement in GaAs, but 29% in Cu₂O, whose band edge has d states.", "Born charges in e, as means over directions: Co +2.63 (principal values +2.30, +2.36 and +3.24), Nb +6.45 (principal values +5.60, +6.34 and +7.41), O1 −2.25 (principal values −4.37, −1.36 and −1.01), O2 −2.64 (principal values −4.30, −2.57 and −1.05), O3 −2.88 (principal values −5.14, −2.51 and −0.98).", "Static permittivity, with the ions free and the cell held: 29.1 along a, 29.3 along b and 42.8 along c, with a mean of 33.8. Of the 26.7 that the ions add to the mean, 7.97 comes from the vibration at 199 cm⁻¹ (kinetic energy 65% O, 21% Nb and 14% Co), 4.44 from that at 202 cm⁻¹ (68% O, 17% Nb and 15% Co) and 3.18 from that at 137 cm⁻¹ (44% Co, 35% Nb and 22% O). The lowest vibration that adds 0.1 or more is at 94 cm⁻¹ (52% Co, 26% Nb and 22% O), and adds 0.44. The polar vibrations' mean frequency, weighted by what each adds and taken over inverse squares, is 186 cm⁻¹.", "Optical vibrations at Γ, without the longitudinal shift, run from 60 to 794 cm⁻¹, and number 105. The lowest one's kinetic energy is 74% Nb and 24% O, and the highest one's 87% O and 13% Nb. With the field that a long polar wave brings, the polar vibrations reach 784 cm⁻¹ at most, so the highest frequency is still the 794 of one that isn't polar."], "on_the_method": {"caveats": ["In revPBE, whose gaps are usually too narrow, the least direct gap is only 0.52 eV, so the index and the figures that follow from it may be too large."]}}, "run_times": {"this_calculation": ["Our DFT code, revPBE DFPT Γ-point phonons, permittivity and Born charges with their ground state (36 atoms, 100 k-points, 400-point k-mesh for the field's response in a reduced basis, spin-polarised): 50 min on 32 vCPUs (AMD EPYC)."]}}